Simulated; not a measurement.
{"formula": "TlNpO3(TeO3)", "space_group": "P1", "property": "spin–orbit splittings at the band edges", "method": {"name": "r²SCAN with spin–orbit coupling", "program": "dft", "known_error": "In our tests on 11 semiconductors with no atom heavier than tellurium, r²SCAN's split-off energies were typically 5% under the measured ones (in Carrier and Wei, arXiv:cond-mat/0403409), while its gaps are usually too narrow, and its spin splittings have had only one test against measurement (Sakano et al., arXiv:1205.3005)."}, "notes": ["The bands, and so the gap, were made self-consistent with spin–orbit coupling, with no atom moved.", "Coordinates of k are in the reciprocal axes of the conventional cell.", "The remaining notes are on the crystal's structure and ground state.", "Where empty 5f levels set the gap, that in r²SCAN can be far narrower than a hybrid functional's, and we haven't tested it against measurement.", "With spin–orbit coupling a gap in r²SCAN is usually too narrow, so it needn't be nearer the real one than the gap without."], "values": {"r²SCAN_gap_without_the_coupling_eV": 1.25, "r²SCAN_gap_with_the_coupling_eV": 1.01, "valence_top_at": "near k = (−0.43, 0.35, 0.61)", "conduction_bottom_at": "near k = (0.25, −0.19, 0.25)", "valence_spin_splitting_meV": 210, "conduction_spin_splitting_meV": 30}, "structure": {"cell": {"a": 5.273, "b": 5.991, "c": 5.976, "alpha": 65.12, "beta": 88.05, "gamma": 89.71}, "sites": [["Tl", "1a", 0, 0, 0], ["Np", "1a", 0.4706, 0.3294, 0.3092], ["Te", "1a", 0.4761, 0.6873, 0.5862], ["O", "1a", 0.239, 0.5066, 0.0885], ["O", "1a", 0.2643, 0.9537, 0.4096], ["O", "1a", 0.2736, 0.4201, 0.5899], ["O", "1a", 0.6639, 0.6786, 0.3144], ["O", "1a", 0.6841, 0.1355, 0.542], ["O", "1a", 0.6705, 0.3084, 0.0499]], "relaxed_in": "r²SCAN", "starting_structure": "a calculated one from the Alexandria database"}, "ground_state": {"method": "r²SCAN", "program": "dft", "energy_above_hull_meV_per_atom": 152, "magnetic_order": "none"}, "notes_on_the_results": {"notes": ["Without the coupling, the conduction edge at the zone-boundary point k = (0.5, 0, 0.5) has three levels within 898 meV. With it, the second pair of levels there lies 611 meV higher than the first, and the third 1.13 eV higher. The closest fit to one threefold level has a split-off energy of 562 meV. That doesn't count as a value, since they may be unrelated f levels of Np.", "Without the coupling, the valence edge isn't a threefold level that lies clear of the other bands, so it gets no split-off energy.", "Spins at the valence edge: the band's two branches lie 214 meV apart, with their spins roughly along [3 1 −1]. The edge is a valley away from the k-points at which time reversal makes them meet, so it has no linear coefficient. Of such points the band comes nearest to the edge at the zone-boundary point k = (0.5, 0, 0.5), 135 meV lower, near which its branches part by 2αk, with α of 0.55 eV Å along [1 −2 −1], 0.10 along [1 −2 3], and next to nothing at right angles to both.", "Spins at the conduction edge: the band's two branches lie 30 meV apart, with their spins roughly along [3 −3 2]. The edge is a valley away from the k-points at which time reversal makes them meet, so it has no linear coefficient. Of such points the band comes nearest to the edge at the zone-boundary point k = (0.5, 0, 0.5), 14 meV higher, near which its branches part by 2αk, with α of 0.06 eV Å roughly along [1 3 2] and under 0.05 across it."]}, "run_times": {"this_property": ["r²SCAN+SOC single point with band energies (9 atoms, 60 k-points, with a search for the band edges over many further k-points): 5.7 min on 16 vCPUs (Intel Xeon)."]}}